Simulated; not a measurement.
{"formula": "Tl3VS4", "space_group": "I-43m", "property": "the gap in a hybrid that is tuned to an exact condition in this crystal", "method": {"name": "an optimally tuned hybrid, starting from the crystal as relaxed in r²SCAN+rVV10", "program": "Our DFT code; Quantum ESPRESSO 7.5 and the patched development version 8.0dev_s227 for the tuning; Wannier90 4.0.3", "run_in": "an optimally tuned hybrid with spin–orbit coupling", "in_general": "It is a PBE-based variant of Wing et al.'s hybrid (arXiv:2012.03278). Exact exchange has a share 1/ε∞ at long range. At short range it is tuned until removing an electron from a valence Wannier function costs its level's depth. Elements beyond Ni bring spin–orbit coupling. On 16 simple solids' measured cells, ours missed measured gaps by 0.13 eV on average, 0.4 at worst, allowing for omitted zero-point motion. Quantum ESPRESSO gives the energies, Wannier90 the function, pydefect the images' term and our DFT code the bands. Our own scripts find the share and the function's level and spread, and take spin–orbit coupling and off-mesh edges from a simpler hybrid.", "caveats": ["With r²SCAN's permittivity in place of a hybrid's, this version's gaps lay 0.1 eV under the published method's on average in 16 solids, and 0.3 eV under at most."]}, "notes": ["The crystal as relaxed in r²SCAN+rVV10 was calculated, with no atom moved, in a hybrid based on PBE whose share of exact exchange changes smoothly with the distance between electrons, from one value to another, and is half-way at 1.3 Å. That distance, set by a range parameter of 0.2 per bohr, is held fixed. Quantum ESPRESSO and Wannier90 tuned the share, and our DFT code gave the bands.", "The share at short range was tuned on a Wannier function of the topmost isolated valence bands (12 per formula unit), the one whose mean level was highest in a first trial. Its centre is at S, and its spread is 4.92 Å².", "None of the solids behind this hybrid's stated error has an element beyond Ba, so its error here may be larger."], "values": {"band_gap_by_the_optimally_tuned_hybrid_in_eV": 2.67, "excess_of_the_least_direct_gap_over_the_band_gap_by_the_optimally_tuned_hybrid_in_eV": 0.08, "tuned_share_of_exact_exchange_at_short_range_in_%": 17, "spread_of_the_Wannier_function_that_it's_tuned_on_in_Å²": 4.92}, "structure": {"cell": {"a": 7.503}, "sites": [["Tl", "6b", 0, 0.5, 0.5], ["V", "2a", 0, 0, 0], ["S", "8c", 0.1657, 0.1657, 0.1657]], "relaxed_in": "r²SCAN+rVV10", "starting_structure": "a measured one from the Crystallography Open Database"}, "notes_on_the_results": {"notes": ["At long range the share is 13.4%, the inverse of the electronic permittivity, which by perturbation theory in r²SCAN is 7.44.", "In exact theory, taking an electron out of the highest filled level costs just that level's depth. A solid's bands are too spread out to show whether a hybrid obeys this, so it is asked of the function. In a cell of 32 atoms, with 0.30 eV added for the hole's periodic images, taking the electron out cost 0.08 eV more than the depth at a share of 12%, and 0.13 eV less than the depth at a share of 25%. A straight line through those gives the tuned share, 17.0%. An error of a tenth in the images' term would move that by 1.8 points.", "Band gap in the tuned hybrid, with spin–orbit coupling: 2.67 eV, indirect, from N to H. The least direct gap is 2.76 eV, at N. Without the coupling the band gap is 2.79 eV, and direct."]}, "run_times": {"this_calculation": ["Our DFT code, r²SCAN DFPT permittivity and Born charges with their ground state (8 atoms, 5×5×5 k-mesh, 5×5×5 k-mesh for the density and further k-points of its own for the field's response): 11 s on 4 vCPUs (AMD EPYC).", "pydefect, image-charge correction: 2 s on 4 vCPUs (AMD EPYC).", "Our DFT code, PBE-based global hybrid single point (8 atoms, 4×4×4 k-mesh): 22 s on 16 vCPUs (Intel Xeon).", "Our DFT code, range-separated hybrid single point (8 atoms, 4×4×4 k-mesh): 16 s on 16 vCPUs (Intel Xeon).", "Our DFT code, r²SCAN+SOC single point with band energies (8 atoms, 3×3×3 k-mesh, with a search for the band edges over many further k-points): 6 s on 16 vCPUs (AMD EPYC).", "Our DFT code, PBE-based global hybrid+SOC single point (8 atoms, 4×4×4 k-mesh): 69 s on 16 vCPUs (AMD EPYC)."]}}